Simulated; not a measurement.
{"series": "The structure and bands of amorphous In–Ga–Zn oxides with In:Ga = 3:1", "what_changes": "Zn's share of the cations, and the rate of cooling where the members' names differ in it", "about": "These values are gathered from the members' own records, and the series may have further members that aren't given here. A pair of members is compared in the methods that have both. The methods disagree on it if two put it in opposite orders, each by more than any stated margin, and it's otherwise too close to tell if one is within that margin. Signs are counted likewise. A percentage is null where the mean size is within the margin. Agreement between methods doesn't show that they're right.", "quantities": [{"quantity": "gap, in eV", "methods_and_checks": ["Plane-wave PAW calculations in the DFT code, on periodic amorphous cells of about 72 metal atoms, which a learned potential quenched and r²SCAN relaxed. The other methods are single points there, and the nuclei are at rest. DD-PBE0 has 1/ε∞ of exact exchange, and HISS is a double range-separated hybrid. DD-RSH-CAM has Thomas and Fermi's range here, counting the d shells, which isn't fitted to ε(q) as the published method's is. Each value is from six to eight cells, which the methods share, so they can agree on a difference that is only the cells' scatter. Cells that began to crystallise were dropped, and r²SCAN aged the rest by keeping the lower forms that passing defects set off. Real films are sputtered or grown, and not quenched. The gap is from the highest filled level to the lowest empty one. The former is a localised tail state, so it isn't a Tauc gap. Before any ageing, eight cells of InGaZnO₄ that were three times as large had mean gaps at Γ 11 ± 4% narrower in r²SCAN and 7 ± 2% in HSE06 than eight of this size (with standard errors). So the gap isn't converged in size, probably since a larger cell holds a deeper tail state. Against measured films, r²SCAN's densities of InGaZnO₄, In₂O₃ and Ga₂O₃ were 2.3% off and the peaks of six bond lengths 0.9% (root mean squares), within our bars of 5 and 2%. Ten measured gaps, of eight compositions from In:Ga:Zn 1:0:1 to Ga₂O₃, were compared with the nearest of ours. On average HSE06's were 21% too narrow, which misses our bar of 15%, r²SCAN's 56%, TASK's 25% and those of G₀W₀ on r²SCAN 6%, while HISS's were 8% too wide, DD-PBE0's 9% and DD-RSH-CAM's 34%. A measured gap is an extrapolated onset, which leaves out the tail states that set these. HSE06's changes with composition were off by 18% of the measured changes (0.14 eV), within our bar of 50%. With no bar set, for InGaZnO₄ and Ga₂O₃ the root of DD-PBE0's ε∞ was 3 to 5% under the refractive index at 620 to 980 nm, and that ε∞ with the ions' part was 1 and 10% over the static permittivity. The masses and edges weren't checked."], "members": [{"member": "In:Ga:Zn = 3:1:0, cooled at 10 K/ps", "note": "r²SCAN's standard error over 8 cells is 0.02. The two DD hybrids take 1/ε∞ = 0.255.", "r²SCAN": 1.3, "TASK": 2.24, "HSE06": 2.27, "HISS": 3.22, "DD-PBE0": 3.01, "DD-RSH-CAM": 3.71, "G₀W₀ on r²SCAN": 2.54}, {"member": "In:Ga:Zn = 3:1:1, cooled at 10 K/ps", "note": "r²SCAN's standard error over 8 cells is 0.04. The two DD hybrids take 1/ε∞ = 0.26.", "r²SCAN": 1.16, "TASK": 2.07, "HSE06": 2.22, "HISS": 3.12, "DD-PBE0": 3.0, "DD-RSH-CAM": 3.78, "G₀W₀ on r²SCAN": 2.55}, {"member": "In:Ga:Zn = 3:1:2, cooled at 10 K/ps", "note": "r²SCAN's standard error over 7 cells is 0.03. The two DD hybrids take 1/ε∞ = 0.26.", "r²SCAN": 1.11, "TASK": 2.02, "HSE06": 2.19, "HISS": 3.1, "DD-PBE0": 2.98, "DD-RSH-CAM": 3.78, "G₀W₀ on r²SCAN": 2.52}], "agreement": {"margin": 0.1, "all methods": {"on_each_member's_sign": {"agree": 3, "disagree": 0}, "on_each_pair's_order": {"agree": 0, "disagree": 0, "too_close_to_tell": 3}}, "TASK against r²SCAN": {"on_each_member's_sign": {"agree": 3, "disagree": 0}, "on_each_pair's_order": {"agree": 2, "disagree": 0, "too_close_to_tell": 1}, "mean_difference": 0.92, "mean_absolute_difference_as_percent_of_the_mean_size": 77.3, "mean_absolute_difference_in_changes_between_members_as_percent_of_their_mean_size": 15.8}, "HSE06 against r²SCAN": {"on_each_member's_sign": {"agree": 3, "disagree": 0}, "on_each_pair's_order": {"agree": 0, "disagree": 0, "too_close_to_tell": 3}, "mean_difference": 1.04, "mean_absolute_difference_as_percent_of_the_mean_size": 87.1, "mean_absolute_difference_in_changes_between_members_as_percent_of_their_mean_size": 57.9}, "HISS against r²SCAN": {"on_each_member's_sign": {"agree": 3, "disagree": 0}, "on_each_pair's_order": {"agree": 1, "disagree": 0, "too_close_to_tell": 2}, "mean_difference": 1.96, "mean_absolute_difference_as_percent_of_the_mean_size": 164.4, "mean_absolute_difference_in_changes_between_members_as_percent_of_their_mean_size": 36.8}, "DD-PBE0 against r²SCAN": {"on_each_member's_sign": {"agree": 3, "disagree": 0}, "on_each_pair's_order": {"agree": 0, "disagree": 0, "too_close_to_tell": 3}, "mean_difference": 1.81, "mean_absolute_difference_as_percent_of_the_mean_size": 151.8, "mean_absolute_difference_in_changes_between_members_as_percent_of_their_mean_size": 84.2}, "DD-RSH-CAM against r²SCAN": {"on_each_member's_sign": {"agree": 3, "disagree": 0}, "on_each_pair's_order": {"agree": 0, "disagree": 0, "too_close_to_tell": 3}, "mean_difference": 2.57, "mean_absolute_difference_as_percent_of_the_mean_size": 215.7, "mean_absolute_difference_in_changes_between_members_as_percent_of_their_mean_size": 136.8}, "G₀W₀ on r²SCAN against r²SCAN": {"on_each_member's_sign": {"agree": 3, "disagree": 0}, "on_each_pair's_order": {"agree": 0, "disagree": 0, "too_close_to_tell": 3}, "mean_difference": 1.35, "mean_absolute_difference_as_percent_of_the_mean_size": 113.2, "mean_absolute_difference_in_changes_between_members_as_percent_of_their_mean_size": 89.5}}}, {"quantity": "valence edge against a reference at the O atoms, in eV", "methods_and_checks": ["Plane-wave PAW calculations in the DFT code, on periodic amorphous cells of about 72 metal atoms, which a learned potential quenched and r²SCAN relaxed. The other methods are single points there, and the nuclei are at rest. DD-PBE0 has 1/ε∞ of exact exchange, and HISS is a double range-separated hybrid. DD-RSH-CAM has Thomas and Fermi's range here, counting the d shells, which isn't fitted to ε(q) as the published method's is. Each value is from six to eight cells, which the methods share, so they can agree on a difference that is only the cells' scatter. Cells that began to crystallise were dropped, and r²SCAN aged the rest by keeping the lower forms that passing defects set off. Real films are sputtered or grown, and not quenched. An edge's zero is the electrostatic potential within 0.5 Å of the O nuclei, less the free atom's, as a mean. It depends on the PAW datasets, so only changes between films in one method mean anything. Those aren't band offsets, since the zero moves with O's neighbours, as a core level does. Before any ageing, eight cells of InGaZnO₄ that were three times as large had mean gaps at Γ 11 ± 4% narrower in r²SCAN and 7 ± 2% in HSE06 than eight of this size (with standard errors). So the gap isn't converged in size, probably since a larger cell holds a deeper tail state."], "members": [{"member": "In:Ga:Zn = 3:1:0, cooled at 10 K/ps", "note": "r²SCAN's standard error over 8 cells is 0.02. The two DD hybrids take 1/ε∞ = 0.255.", "r²SCAN": -10.43, "TASK": -10.97, "HSE06": -11.15, "HISS": -12.19, "DD-PBE0": -11.6, "DD-RSH-CAM": -12.32}, {"member": "In:Ga:Zn = 3:1:1, cooled at 10 K/ps", "note": "r²SCAN's standard error over 8 cells is 0.03. The two DD hybrids take 1/ε∞ = 0.26.", "r²SCAN": -10.24, "TASK": -10.74, "HSE06": -11.04, "HISS": -12.05, "DD-PBE0": -11.52, "DD-RSH-CAM": -12.32}, {"member": "In:Ga:Zn = 3:1:2, cooled at 10 K/ps", "note": "r²SCAN's standard error over 7 cells is 0.02. The two DD hybrids take 1/ε∞ = 0.26.", "r²SCAN": -10.18, "TASK": -10.68, "HSE06": -11.0, "HISS": -12.02, "DD-PBE0": -11.48, "DD-RSH-CAM": -12.31}], "agreement": {"margin": 0.09, "all methods": {"on_each_member's_sign": {"agree": 3, "disagree": 0}, "on_each_pair's_order": {"agree": 0, "disagree": 0, "too_close_to_tell": 3}}, "TASK against r²SCAN": {"on_each_member's_sign": {"agree": 3, "disagree": 0}, "on_each_pair's_order": {"agree": 2, "disagree": 0, "too_close_to_tell": 1}, "mean_difference": -0.513, "mean_absolute_difference_as_percent_of_the_mean_size": 5.0, "mean_absolute_difference_in_changes_between_members_as_percent_of_their_mean_size": 16.0}, "HSE06 against r²SCAN": {"on_each_member's_sign": {"agree": 3, "disagree": 0}, "on_each_pair's_order": {"agree": 2, "disagree": 0, "too_close_to_tell": 1}, "mean_difference": -0.78, "mean_absolute_difference_as_percent_of_the_mean_size": 7.6, "mean_absolute_difference_in_changes_between_members_as_percent_of_their_mean_size": 40.0}, "HISS against r²SCAN": {"on_each_member's_sign": {"agree": 3, "disagree": 0}, "on_each_pair's_order": {"agree": 2, "disagree": 0, "too_close_to_tell": 1}, "mean_difference": -1.8, "mean_absolute_difference_as_percent_of_the_mean_size": 17.5, "mean_absolute_difference_in_changes_between_members_as_percent_of_their_mean_size": 32.0}, "DD-PBE0 against r²SCAN": {"on_each_member's_sign": {"agree": 3, "disagree": 0}, "on_each_pair's_order": {"agree": 1, "disagree": 0, "too_close_to_tell": 2}, "mean_difference": -1.25, "mean_absolute_difference_as_percent_of_the_mean_size": 12.2, "mean_absolute_difference_in_changes_between_members_as_percent_of_their_mean_size": 52.0}, "DD-RSH-CAM against r²SCAN": {"on_each_member's_sign": {"agree": 3, "disagree": 0}, "on_each_pair's_order": {"agree": 0, "disagree": 0, "too_close_to_tell": 3}, "mean_difference": -2.03, "mean_absolute_difference_as_percent_of_the_mean_size": 19.8, "mean_absolute_difference_in_changes_between_members_as_percent_of_their_mean_size": 96.0}}}, {"quantity": "conduction edge against a reference at the O atoms, in eV", "methods_and_checks": ["Plane-wave PAW calculations in the DFT code, on periodic amorphous cells of about 72 metal atoms, which a learned potential quenched and r²SCAN relaxed. The other methods are single points there, and the nuclei are at rest. DD-PBE0 has 1/ε∞ of exact exchange, and HISS is a double range-separated hybrid. DD-RSH-CAM has Thomas and Fermi's range here, counting the d shells, which isn't fitted to ε(q) as the published method's is. Each value is from six to eight cells, which the methods share, so they can agree on a difference that is only the cells' scatter. Cells that began to crystallise were dropped, and r²SCAN aged the rest by keeping the lower forms that passing defects set off. Real films are sputtered or grown, and not quenched. An edge's zero is the electrostatic potential within 0.5 Å of the O nuclei, less the free atom's, as a mean. It depends on the PAW datasets, so only changes between films in one method mean anything. Those aren't band offsets, since the zero moves with O's neighbours, as a core level does."], "members": [{"member": "In:Ga:Zn = 3:1:0, cooled at 10 K/ps", "note": "r²SCAN's standard error over 8 cells is 0.008. The two DD hybrids take 1/ε∞ = 0.255.", "r²SCAN": -9.13, "TASK": -8.73, "HSE06": -8.88, "HISS": -8.97, "DD-PBE0": -8.58, "DD-RSH-CAM": -8.61}, {"member": "In:Ga:Zn = 3:1:1, cooled at 10 K/ps", "note": "r²SCAN's standard error over 8 cells is 0.01. The two DD hybrids take 1/ε∞ = 0.26.", "r²SCAN": -9.08, "TASK": -8.67, "HSE06": -8.82, "HISS": -8.93, "DD-PBE0": -8.51, "DD-RSH-CAM": -8.54}, {"member": "In:Ga:Zn = 3:1:2, cooled at 10 K/ps", "note": "r²SCAN's standard error over 7 cells is 0.008. The two DD hybrids take 1/ε∞ = 0.26.", "r²SCAN": -9.07, "TASK": -8.67, "HSE06": -8.81, "HISS": -8.92, "DD-PBE0": -8.5, "DD-RSH-CAM": -8.54}], "agreement": {"margin": 0.03, "all methods": {"on_each_member's_sign": {"agree": 3, "disagree": 0}, "on_each_pair's_order": {"agree": 2, "disagree": 0, "too_close_to_tell": 1}}, "TASK against r²SCAN": {"on_each_member's_sign": {"agree": 3, "disagree": 0}, "on_each_pair's_order": {"agree": 2, "disagree": 0, "too_close_to_tell": 1}, "mean_difference": 0.403, "mean_absolute_difference_as_percent_of_the_mean_size": 4.4, "mean_absolute_difference_in_changes_between_members_as_percent_of_their_mean_size": 16.7}, "HSE06 against r²SCAN": {"on_each_member's_sign": {"agree": 3, "disagree": 0}, "on_each_pair's_order": {"agree": 2, "disagree": 0, "too_close_to_tell": 1}, "mean_difference": 0.257, "mean_absolute_difference_as_percent_of_the_mean_size": 2.8, "mean_absolute_difference_in_changes_between_members_as_percent_of_their_mean_size": 16.7}, "HISS against r²SCAN": {"on_each_member's_sign": {"agree": 3, "disagree": 0}, "on_each_pair's_order": {"agree": 2, "disagree": 0, "too_close_to_tell": 1}, "mean_difference": 0.153, "mean_absolute_difference_as_percent_of_the_mean_size": 1.7, "mean_absolute_difference_in_changes_between_members_as_percent_of_their_mean_size": 16.7}, "DD-PBE0 against r²SCAN": {"on_each_member's_sign": {"agree": 3, "disagree": 0}, "on_each_pair's_order": {"agree": 2, "disagree": 0, "too_close_to_tell": 1}, "mean_difference": 0.563, "mean_absolute_difference_as_percent_of_the_mean_size": 6.2, "mean_absolute_difference_in_changes_between_members_as_percent_of_their_mean_size": 33.3}, "DD-RSH-CAM against r²SCAN": {"on_each_member's_sign": {"agree": 3, "disagree": 0}, "on_each_pair's_order": {"agree": 2, "disagree": 0, "too_close_to_tell": 1}, "mean_difference": 0.53, "mean_absolute_difference_as_percent_of_the_mean_size": 5.8, "mean_absolute_difference_in_changes_between_members_as_percent_of_their_mean_size": 33.3}}}, {"quantity": "electron's effective mass, in m₀", "methods_and_checks": ["Plane-wave PAW calculations in the DFT code, on periodic amorphous cells of about 72 metal atoms, which a learned potential quenched and r²SCAN relaxed. The other methods are single points there, and the nuclei are at rest. Each value is from six to eight cells, which the methods share, so they can agree on a difference that is only the cells' scatter. Cells that began to crystallise were dropped, and r²SCAN aged the rest by keeping the lower forms that passing defects set off. Real films are sputtered or grown, and not quenched. The mass is the mean of three at the conduction band's minimum, with no carriers."], "members": [{"member": "In:Ga:Zn = 3:1:0, cooled at 10 K/ps", "note": "r²SCAN's standard error over 8 cells is 0.001.", "r²SCAN": 0.209, "TASK": 0.259, "HSE06": 0.23}, {"member": "In:Ga:Zn = 3:1:1, cooled at 10 K/ps", "note": "r²SCAN's standard error over 8 cells is 0.002.", "r²SCAN": 0.213, "TASK": 0.266, "HSE06": 0.238}, {"member": "In:Ga:Zn = 3:1:2, cooled at 10 K/ps", "note": "r²SCAN's standard error over 7 cells is 0.002.", "r²SCAN": 0.213, "TASK": 0.268, "HSE06": 0.241}], "agreement": {"margin": 0.004, "all methods": {"on_each_member's_sign": {"agree": 3, "disagree": 0}, "on_each_pair's_order": {"agree": 0, "disagree": 0, "too_close_to_tell": 3}}, "TASK against r²SCAN": {"on_each_member's_sign": {"agree": 3, "disagree": 0}, "on_each_pair's_order": {"agree": 0, "disagree": 0, "too_close_to_tell": 3}, "mean_difference": 0.0527, "mean_absolute_difference_as_percent_of_the_mean_size": 24.9, "mean_absolute_difference_in_changes_between_members_as_percent_of_their_mean_size": null}, "HSE06 against r²SCAN": {"on_each_member's_sign": {"agree": 3, "disagree": 0}, "on_each_pair's_order": {"agree": 0, "disagree": 0, "too_close_to_tell": 3}, "mean_difference": 0.0247, "mean_absolute_difference_as_percent_of_the_mean_size": 11.7, "mean_absolute_difference_in_changes_between_members_as_percent_of_their_mean_size": null}}}, {"quantity": "optical permittivity ε∞", "methods_and_checks": ["Plane-wave PAW calculations in the DFT code, on periodic amorphous cells of about 72 metal atoms, which a learned potential quenched and r²SCAN relaxed. The other methods are single points there, and the nuclei are at rest. Each value is from six to eight cells, which the methods share, so they can agree on a difference that is only the cells' scatter. Cells that began to crystallise were dropped, and r²SCAN aged the rest by keeping the lower forms that passing defects set off. Real films are sputtered or grown, and not quenched. DD-PBE0's share of exact exchange is here 1.11 over r²SCAN's ε∞ of the cell."], "members": [{"member": "In:Ga:Zn = 3:1:0, cooled at 10 K/ps", "note": "r²SCAN's standard error over 8 cells is 0.01.", "r²SCAN": 4.28, "DD-PBE0": 3.92}, {"member": "In:Ga:Zn = 3:1:1, cooled at 10 K/ps", "note": "r²SCAN's standard error over 8 cells is 0.02.", "r²SCAN": 4.26, "DD-PBE0": 3.85}, {"member": "In:Ga:Zn = 3:1:2, cooled at 10 K/ps", "note": "r²SCAN's standard error over 7 cells is 0.02.", "r²SCAN": 4.28, "DD-PBE0": 3.85}], "agreement": {"margin": 0.05, "DD-PBE0 against r²SCAN": {"on_each_member's_sign": {"agree": 3, "disagree": 0}, "on_each_pair's_order": {"agree": 0, "disagree": 0, "too_close_to_tell": 3}, "mean_difference": -0.4, "mean_absolute_difference_as_percent_of_the_mean_size": 9.4, "mean_absolute_difference_in_changes_between_members_as_percent_of_their_mean_size": null}}}, {"quantity": "ions' part of the static permittivity", "methods_and_checks": ["Plane-wave PAW calculations in the DFT code, on periodic amorphous cells of about 72 metal atoms, which a learned potential quenched and r²SCAN relaxed. The other methods are single points there, and the nuclei are at rest. Each value is from six to eight cells, which the methods share, so they can agree on a difference that is only the cells' scatter. Cells that began to crystallise were dropped, and r²SCAN aged the rest by keeping the lower forms that passing defects set off. Real films are sputtered or grown, and not quenched. The ions' part is harmonic and at fixed strain, and one soft mode can raise it greatly, so a film's is its cells' median."], "members": [{"member": "In:Ga:Zn = 3:1:0, cooled at 10 K/ps", "note": "r²SCAN's standard error over 8 cells is 0.3.", "r²SCAN": 11.1}, {"member": "In:Ga:Zn = 3:1:1, cooled at 10 K/ps", "note": "r²SCAN's standard error over 8 cells is 0.3.", "r²SCAN": 10.1}, {"member": "In:Ga:Zn = 3:1:2, cooled at 10 K/ps", "note": "r²SCAN's standard error over 7 cells is 0.6.", "r²SCAN": 10.0}]}, {"quantity": "density, in g/cm³", "methods_and_checks": ["Plane-wave PAW calculations in the DFT code, on periodic amorphous cells of about 72 metal atoms, which a learned potential quenched and r²SCAN relaxed. The other methods are single points there, and the nuclei are at rest. Each value is from six to eight cells, which the methods share, so they can agree on a difference that is only the cells' scatter. Cells that began to crystallise were dropped, and r²SCAN aged the rest by keeping the lower forms that passing defects set off. Real films are sputtered or grown, and not quenched."], "members": [{"member": "In:Ga:Zn = 3:1:0, cooled at 10 K/ps", "note": "r²SCAN's standard error over 8 cells is 0.03.", "r²SCAN": 6.51}, {"member": "In:Ga:Zn = 3:1:1, cooled at 10 K/ps", "note": "r²SCAN's standard error over 8 cells is 0.03.", "r²SCAN": 6.27}, {"member": "In:Ga:Zn = 3:1:2, cooled at 10 K/ps", "note": "r²SCAN's standard error over 7 cells is 0.04.", "r²SCAN": 6.19}]}, {"quantity": "mean In–O bond, in Å", "methods_and_checks": ["Plane-wave PAW calculations in the DFT code, on periodic amorphous cells of about 72 metal atoms, which a learned potential quenched and r²SCAN relaxed. The other methods are single points there, and the nuclei are at rest. Each value is from six to eight cells, which the methods share, so they can agree on a difference that is only the cells' scatter. Cells that began to crystallise were dropped, and r²SCAN aged the rest by keeping the lower forms that passing defects set off. Real films are sputtered or grown, and not quenched. A metal atom is bonded to each O within 2.65 Å for In, 2.4 for Ga and 2.5 for Zn."], "members": [{"member": "In:Ga:Zn = 3:1:0, cooled at 10 K/ps", "note": "r²SCAN's standard error over 8 cells is 0.002.", "r²SCAN": 2.187}, {"member": "In:Ga:Zn = 3:1:1, cooled at 10 K/ps", "note": "r²SCAN's standard error over 8 cells is 0.002.", "r²SCAN": 2.182}, {"member": "In:Ga:Zn = 3:1:2, cooled at 10 K/ps", "note": "r²SCAN's standard error over 7 cells is 0.004.", "r²SCAN": 2.181}]}, {"quantity": "mean Ga–O bond, in Å", "methods_and_checks": ["Plane-wave PAW calculations in the DFT code, on periodic amorphous cells of about 72 metal atoms, which a learned potential quenched and r²SCAN relaxed. The other methods are single points there, and the nuclei are at rest. Each value is from six to eight cells, which the methods share, so they can agree on a difference that is only the cells' scatter. Cells that began to crystallise were dropped, and r²SCAN aged the rest by keeping the lower forms that passing defects set off. Real films are sputtered or grown, and not quenched. A metal atom is bonded to each O within 2.65 Å for In, 2.4 for Ga and 2.5 for Zn."], "members": [{"member": "In:Ga:Zn = 3:1:0, cooled at 10 K/ps", "note": "r²SCAN's standard error over 8 cells is 0.006.", "r²SCAN": 1.908}, {"member": "In:Ga:Zn = 3:1:1, cooled at 10 K/ps", "note": "r²SCAN's standard error over 8 cells is 0.007.", "r²SCAN": 1.9}, {"member": "In:Ga:Zn = 3:1:2, cooled at 10 K/ps", "note": "r²SCAN's standard error over 7 cells is 0.006.", "r²SCAN": 1.888}]}, {"quantity": "mean number of bonds of In", "methods_and_checks": ["Plane-wave PAW calculations in the DFT code, on periodic amorphous cells of about 72 metal atoms, which a learned potential quenched and r²SCAN relaxed. The other methods are single points there, and the nuclei are at rest. Each value is from six to eight cells, which the methods share, so they can agree on a difference that is only the cells' scatter. Cells that began to crystallise were dropped, and r²SCAN aged the rest by keeping the lower forms that passing defects set off. Real films are sputtered or grown, and not quenched. A metal atom is bonded to each O within 2.65 Å for In, 2.4 for Ga and 2.5 for Zn."], "members": [{"member": "In:Ga:Zn = 3:1:0, cooled at 10 K/ps", "note": "r²SCAN's standard error over 8 cells is 0.02.", "r²SCAN": 5.61}, {"member": "In:Ga:Zn = 3:1:1, cooled at 10 K/ps", "note": "r²SCAN's standard error over 8 cells is 0.02.", "r²SCAN": 5.52}, {"member": "In:Ga:Zn = 3:1:2, cooled at 10 K/ps", "note": "r²SCAN's standard error over 7 cells is 0.05.", "r²SCAN": 5.48}]}, {"quantity": "mean number of bonds of Ga", "methods_and_checks": ["Plane-wave PAW calculations in the DFT code, on periodic amorphous cells of about 72 metal atoms, which a learned potential quenched and r²SCAN relaxed. The other methods are single points there, and the nuclei are at rest. Each value is from six to eight cells, which the methods share, so they can agree on a difference that is only the cells' scatter. Cells that began to crystallise were dropped, and r²SCAN aged the rest by keeping the lower forms that passing defects set off. Real films are sputtered or grown, and not quenched. A metal atom is bonded to each O within 2.65 Å for In, 2.4 for Ga and 2.5 for Zn."], "members": [{"member": "In:Ga:Zn = 3:1:0, cooled at 10 K/ps", "note": "r²SCAN's standard error over 8 cells is 0.06.", "r²SCAN": 4.49}, {"member": "In:Ga:Zn = 3:1:1, cooled at 10 K/ps", "note": "r²SCAN's standard error over 8 cells is 0.07.", "r²SCAN": 4.41}, {"member": "In:Ga:Zn = 3:1:2, cooled at 10 K/ps", "note": "r²SCAN's standard error over 7 cells is 0.05.", "r²SCAN": 4.3}]}, {"quantity": "mean number of bonds of O", "methods_and_checks": ["Plane-wave PAW calculations in the DFT code, on periodic amorphous cells of about 72 metal atoms, which a learned potential quenched and r²SCAN relaxed. The other methods are single points there, and the nuclei are at rest. Each value is from six to eight cells, which the methods share, so they can agree on a difference that is only the cells' scatter. Cells that began to crystallise were dropped, and r²SCAN aged the rest by keeping the lower forms that passing defects set off. Real films are sputtered or grown, and not quenched. A metal atom is bonded to each O within 2.65 Å for In, 2.4 for Ga and 2.5 for Zn."], "members": [{"member": "In:Ga:Zn = 3:1:0, cooled at 10 K/ps", "note": "r²SCAN's standard error over 8 cells is 0.01.", "r²SCAN": 3.55}, {"member": "In:Ga:Zn = 3:1:1, cooled at 10 K/ps", "note": "r²SCAN's standard error over 8 cells is 0.02.", "r²SCAN": 3.59}, {"member": "In:Ga:Zn = 3:1:2, cooled at 10 K/ps", "note": "r²SCAN's standard error over 7 cells is 0.03.", "r²SCAN": 3.65}]}, {"quantity": "mean Zn–O bond, in Å", "methods_and_checks": ["Plane-wave PAW calculations in the DFT code, on periodic amorphous cells of about 72 metal atoms, which a learned potential quenched and r²SCAN relaxed. The other methods are single points there, and the nuclei are at rest. Each value is from six to eight cells, which the methods share, so they can agree on a difference that is only the cells' scatter. Cells that began to crystallise were dropped, and r²SCAN aged the rest by keeping the lower forms that passing defects set off. Real films are sputtered or grown, and not quenched. A metal atom is bonded to each O within 2.65 Å for In, 2.4 for Ga and 2.5 for Zn."], "members": [{"member": "In:Ga:Zn = 3:1:1, cooled at 10 K/ps", "note": "r²SCAN's standard error over 8 cells is 0.007.", "r²SCAN": 2.007}, {"member": "In:Ga:Zn = 3:1:2, cooled at 10 K/ps", "note": "r²SCAN's standard error over 7 cells is 0.005.", "r²SCAN": 2.011}]}, {"quantity": "mean number of bonds of Zn", "methods_and_checks": ["Plane-wave PAW calculations in the DFT code, on periodic amorphous cells of about 72 metal atoms, which a learned potential quenched and r²SCAN relaxed. The other methods are single points there, and the nuclei are at rest. Each value is from six to eight cells, which the methods share, so they can agree on a difference that is only the cells' scatter. Cells that began to crystallise were dropped, and r²SCAN aged the rest by keeping the lower forms that passing defects set off. Real films are sputtered or grown, and not quenched. A metal atom is bonded to each O within 2.65 Å for In, 2.4 for Ga and 2.5 for Zn."], "members": [{"member": "In:Ga:Zn = 3:1:1, cooled at 10 K/ps", "note": "r²SCAN's standard error over 8 cells is 0.06.", "r²SCAN": 4.17}, {"member": "In:Ga:Zn = 3:1:2, cooled at 10 K/ps", "note": "r²SCAN's standard error over 7 cells is 0.04.", "r²SCAN": 4.22}]}]}